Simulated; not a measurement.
{"formula": "FeSb2O4", "space_group": "P4_2/mbc", "property": "the optical frequencies, with the atoms that move in each", "method": {"name": "lattice dynamics at Γ, starting from the crystal as relaxed in PBE0", "program": "our DFT code", "as_run": ["Our DFT code calculated the vibrations at Γ by perturbation theory in PBE0, for the relaxed crystal, in its magnetic order. The force constants come from a coarser k-mesh than usual, on which soft polar vibrations come out too soft."], "in_general": "The harmonic frequencies at the zone centre of the primitive cell are calculated in the ground state's own method and magnetic order, for a metal or an insulator. They leave out the longitudinal shift, anharmonicity and the rest of the zone, so they can't show that a crystal is stable. Against 15 or more crystals' measurements, r²SCAN's and HSE06's highest frequency was typically 2 or 3% off, more if soft. Our DFT code gives the force constants, or VASP the forces on displaced atoms, from which our own scripts take them. The scripts impose the crystal's symmetry and the acoustic sum rule, and find the modes."}, "notes": ["Our DFT code calculated the vibrations at Γ by perturbation theory in PBE0, for the relaxed crystal, in its magnetic order. The force constants come from a coarser k-mesh than usual, on which soft polar vibrations come out too soft."], "caution": "Some of these results are doubtful; see the notes after them.", "values": {"lowest_optical_vibration_at_Γ_in_cm⁻¹": null, "highest_vibration_at_Γ_without_the_longitudinal_shift_in_cm⁻¹": null}, "structure": {"cell": {"a": 8.704, "c": 5.919}, "sites": [["Fe", "4d", 0, 0.5, 0.25], ["Sb", "8h", 0.1667, 0.1778, 0], ["O", "8g", 0.1804, 0.6804, 0.25], ["O", "8h", 0.138, 0.3982, 0]], "relaxed_in": "PBE0", "starting_structure": "a measured one from the Crystallography Open Database"}, "notes_on_the_results": {"notes": ["This tool's values are printed only as calculated, and are too unsure to count as results. It has a soft vibration that may be polar, which may need a finer k-mesh than is used for a cell of this size.", "Optical vibrations at Γ in cm⁻¹, each with the element that has the largest share of its kinetic energy: 106i (×2, 93% O), 48 (×2, 89% Sb), 50 (80% Sb), 56 (78% Sb), 73 (82% Sb), 76 (×2, 48% Sb), 78 (×2, 80% Sb), 86 (82% Sb), 92 (47% O), 107 (51% O), 110 (86% Sb), 119 (83% Sb), 122 (92% Sb), 133 (×2, 50% Fe), 135 (×2, 55% Sb), 138 (×2, 49% Sb), 142 (59% O), 159 (70% Sb), 172 (63% O), 174 (82% Sb), 180 (×2, 69% O), 183 (84% Sb), 187 (65% O), 194 (×2, 76% Fe), 197 (91% Sb), 212 (64% Fe), 220 (×2, 52% Fe), 227 (×2, 48% Fe), 244 (×2, 58% O), 254 (84% O), 284 (54% Fe), 303 (79% O), 305 (73% O), 305 (79% O), 322 (×2, 85% O), 343 (×2, 48% O), 344 (65% O), 358 (83% O), 379 (86% O), 388 (84% O), 405 (×2, 87% O), 438 (100% O), 466 (×2, 86% O), 467 (×2, 96% O), 468 (89% O), 480 (91% O), 511 (98% O), 525 (91% O), 568 (×2, 92% O), 572 (×2, 92% O), 576 (93% O), 576 (93% O), 605 (92% O), 627 (94% O), 637 (×2, 92% O), 683 (94% O), 706 (94% O), 711 (×2, 94% O), 723 (92% O), 750 (93% O). In a polar crystal these are the transverse frequencies.", "An imaginary frequency means that in PBE0 the crystal would distort along that vibration. Moving the atoms along the vibration at 106i cm⁻¹ would lower the space group to C2/c or P2_1/c, or further, depending on how its components are combined.", "By site, the lowest vibration's kinetic energy is 65% O2 and 28% O1.", "With an imaginary vibration, no element's frequency in step with its copies is given, nor the root mean square of all."]}, "run_times": {"this_calculation": ["Our DFT code, PBE0 DFPT Γ-point phonons with their ground state (28 atoms, 8 k-points, spin-polarised): 66 min on 32 vCPUs (AMD EPYC)."]}}